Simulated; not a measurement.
{"formula": "PbHfS3", "space_group": "Pnma", "property": "large polarons", "method": {"name": "r²SCAN, by Fröhlich's model and Feynman's solution of it, from the band masses, the Born charges and the vibrations at Γ", "program": "dft", "known_error": "In our tests on six simple semiconductors and halides, the electrons' coupling lay within 20% of the value that follows from measurements in five (listed by Devreese, arXiv:cond-mat/0004497) and was half of it in CuCl (whose measured phonon we took from memory), and holes, edges of d or f bands and compounds of Pb, Bi or Po weren't tested."}, "notes": ["Spin–orbit coupling is left out. Where an edge is made of the levels of Pb or Hf, other than s levels, it can change that carrier's mass severalfold, and the other values change with the mass.", "Masses are in electron masses, at the polar phonons' energy from each band edge, and α is the Fröhlich coupling. The model leaves out short-range forces, which can trap a carrier whatever its α.", "Here k is in the reciprocal vectors of the cell that is given."], "caution": "The crystal's structure or ground state is in some doubt; see the notes after the results.", "values": {"electron_frohlich_coupling": 2.39, "electron_polaron_binding_meV": 63, "electron_polaron_mass_m_e": 1.5, "hole_frohlich_coupling": 1.89, "hole_polaron_binding_meV": 52, "hole_polaron_mass_m_e": 1.3, "mean_longitudinal_polar_phonon_meV": 27}, "structure": {"cell": {"a": 9.181, "b": 3.765, "c": 14.055}, "sites": [["Pb", "4c", 0.0249, 0.25, 0.1734], ["Hf", "4c", 0.1644, 0.25, 0.5492], ["S", "4c", 0.0107, 0.25, 0.3961], ["S", "4c", 0.1725, 0.25, 0.9911], ["S", "4c", 0.2696, 0.25, 0.7131]], "relaxed_in": "r²SCAN", "starting_structure": "a measured one from the Crystallography Open Database"}, "ground_state": {"method": "r²SCAN", "program": "dft", "energy_above_hull_meV_per_atom": 0, "magnetic_order": "none"}, "notes_on_the_results": {"notes": ["ε∞ is 7.60 and ε₀ is 24.0, and 1/ε∞ − 1/ε₀, as a mean over directions, is 0.0895. The longitudinal polar modes that screen most lie between 8 and 39 meV. One mean stands for them only roughly.", "Electrons, at Γ: the conductivity mass is 0.72, and α uses ⟨√m⟩² = 1.2. Summed over the polar modes, α is 2.39, and with a mean phonon of 26 meV the length √(ħ/2mω) is 11.1 Å. The polaron is bound by 63.2 meV, and its mass is 1.5. With the band's anisotropy, the coupling adds to the polaron's mass, to first order, as α = 3.61 would in a round band. By direction and band, the masses run from about 0.27 to 7.2 or more, so one mass stands for them only roughly. Another valley at the zone-boundary point k = (0, 0.5, 0.5), 0.11 eV further from the gap, is left out.", "Holes, at a point near k = (0.2, 0, 0): the conductivity mass is 0.87, and α uses ⟨√m⟩² = 0.79. Summed over the polar modes, α is 1.89, and with a mean phonon of 27 meV the length √(ħ/2mω) is 13.5 Å. The polaron is bound by 51.9 meV, and its mass is 1.3. By direction and band, the masses run from about 0.43 to 1.9 or more, so one mass stands for them only roughly.", "Each band within 0.12 eV of an edge is calculated out to 0.4 Å⁻¹ from it, and interpolated smoothly between the calculated directions. The conductivity mass is from the carriers' mean squared speed in those bands, by Boltzmann's weights. Their kT is set to two fifths of the phonons' energy, so that a parabolic band's current would be carried at that energy.", "For the coupling and the range of masses, a band is taken as a parabola in each direction, which understates α and the polaron's mass where it flattens further out. Where it doesn't reach the phonons' energy, the parabola is fitted where it comes nearest to that, and is rough. In the coupling, a split-off band counts by its Boltzmann factor at 300 K, or is left out if it's over 0.04 eV away and flat in some direction. A polaron's mass is the conductivity mass times the factor that Feynman's whole solution gives for the ellipsoid that best fits its band.", "The remaining notes are on the crystal's structure and ground state.", "Spin–orbit coupling narrows the gap in r²SCAN little, if at all. In our tests on such compounds of Pb, Bi or Po, that gap was typically 20 to 30% narrower than HSE06's, which may itself be too wide."]}, "run_times": {"this_property": ["r²SCAN DFPT Γ-point phonons, permittivity and Born charges with their ground state (20 atoms, 36 k-points, further k-points of its own for the field's response): 1.7 min on 16 vCPUs (AMD EPYC).", "r²SCAN single point with band energies, 5 runs (20 atoms, 20 k-points): from 11 s (bands at 25 k-points) to 26 s (bands at 98 k-points) on 16 vCPUs (AMD EPYC), summing to 77 s.", "Together these used 48 vCPU-minutes."]}}